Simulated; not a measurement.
{"formula": "Nb2Pd9Bi", "space_group": "P4/mmm", "property": "relaxed structure and formation energy", "method": {"name": "r²SCAN", "program": "our DFT code", "known_error": "On alloys and other crystals with few anions or none in our tests, it missed measured formation enthalpies by 0.05 eV per atom and volumes by 1.5% on average. Its competing phases and elements may have used any of our builds. Put on one zero, their energies agreed within 0.13 meV per atom in nine of ten, but about one magnetic run in fifty ended in another state."}, "notes": ["A learned potential took the relaxation's first steps, and DFT finished it. No distortion of lower symmetry was looked for, except any that an order of spins or orbitals brings, so the crystal may be unstable against one.", "The values with spin–orbit coupling rest on a further run, with no atom moved. All the others leave it out. In our tests on six compounds, our DFT code and VASP differed by 0.01 eV per atom on average in the coupling's effect on the formation energy.", "The hull is built from a list of measured and predicted phases of these elements, in the same method. Most of those were relaxed by a learned potential and then loosely by DFT, which in a few left the potential's cell as it was.", "In our tests the cohesive energies of 22 transition metals missed by 0.4 eV per atom on average, and a compound carries its elements' errors in proportion.", "Without spin–orbit coupling, which lowers free atoms of Tl, Pb, Bi and Po, the cohesive energy is too high.", "The states at the Fermi level are averaged over about 0.1 eV.", "A label such as Pd1 counts that element's sites, in the structure's order.", "The formation energy is relative to bcc Nb, fcc Pd (ferromagnetic in r²SCAN, unlike the real metal; the moments lower that metal by about 10 meV per Pd atom) and rhombohedral Bi.", "Our list of phases has no other structure of this formula, so none was compared."], "values": {"formation_energy_eV_per_atom": -0.323, "energy_above_hull_meV_per_atom": 54, "cohesive_energy_eV_per_atom": 4.66, "band_gap_eV": 0.0, "states_at_fermi_level_per_eV_per_atom": 0.57, "unenhanced_sommerfeld_coefficient_mJ_per_K2_per_mol_of_atoms": 1.35, "density_g_per_cm3": 11.65, "volume_Å3_per_atom": 16.06, "magnetic_order": "none", "formation_energy_with_spin_orbit_eV_per_atom": -0.311, "band_gap_with_spin_orbit_eV": 0.0, "states_at_fermi_level_with_spin_orbit_per_eV_per_atom": 0.59, "dimensions_of_bonding": 3, "is_polar": false, "nearest_neighbours_Å": {"Nb–Pd": 2.68, "Pd–Pd": 2.75, "Pd–Bi": 2.81}, "neighbours": {"Nb": "12 Pd (4 at 2.68, 4 at 2.81 and 4 at 2.84 Å) [cuboctahedron]", "Pd1": "4 Bi at 2.81 Å and 8 Pd at 3.02 Å [cuboctahedron]", "Pd2": "8 Pd (4 at 2.75 and 4 at 2.81 Å) and 4 Nb at 2.84 Å [cuboctahedron]", "Pd3": "8 Pd (4 at 2.75 and 4 at 2.76 Å) and 4 Nb at 2.81 Å [cuboctahedron]", "Pd4": "2 Nb at 2.68 Å, 8 Pd (2 at 2.76, 4 at 2.81 and 2 at 3.02 Å) and 2 Bi at 3.02 Å [cuboctahedron]", "Bi": "12 Pd (4 at 2.81 and 8 at 3.02 Å) [cuboctahedron]"}, "shortest_distances_of_other_pairs_Å": {"Nb–Nb": 3.98, "Bi–Bi": 3.98}, "lowest_mixture_of_other_formulas": [{"formula": "NbPd3", "space_group": "Pmmn", "share_of_atoms": 0.583, "formation_energy_eV_per_atom": -0.442, "structure_is_from": "the Materials Project"}, {"formula": "Pd5Bi2", "space_group": "C2/m", "share_of_atoms": 0.292, "formation_energy_eV_per_atom": -0.256, "structure_is_from": "the Materials Project"}, {"formula": "NbPd5", "space_group": "Cmmm", "share_of_atoms": 0.125, "formation_energy_eV_per_atom": -0.357, "structure_is_from": "Alexandria"}], "energy_above_that_mixture_meV_per_atom": 54}, "structure": {"cell": {"a": 3.976, "c": 12.19}, "sites": [["Nb", "2g", 0, 0, 0.334], ["Pd", "1c", 0.5, 0.5, 0], ["Pd", "2e", 0, 0.5, 0.5], ["Pd", "2h", 0.5, 0.5, 0.3437], ["Pd", "4i", 0, 0.5, 0.1864], ["Bi", "1a", 0, 0, 0]], "relaxed_in": "r²SCAN", "before_relaxation": {"source": "a calculated one from the Alexandria database", "space_group": "P4/mmm", "cell": {"a": 4.012, "c": 12.318}, "sites": [["Nb", "2g", 0, 0, 0.3341], ["Pd", "1c", 0.5, 0.5, 0], ["Pd", "2e", 0, 0.5, 0.5], ["Pd", "2h", 0.5, 0.5, 0.3432], ["Pd", "4i", 0, 0.5, 0.1861], ["Bi", "1a", 0, 0, 0]]}}, "notes_on_the_results": {"notes": ["No lower state came from starting with parallel or opposed spins."]}, "run_times": {"relaxation_and_ground_state": ["The learned potential PET-MAD, first guess at the structure, which DFT may not use (12 atoms): 17 s on 4 vCPUs (AMD EPYC).", "Our DFT code, r²SCAN single point, 10 runs (12 atoms): from 14 s (196 k-points, light settings) to 38 s (243 k-points, spin-polarised, light settings) on 4 vCPUs (Intel Xeon), summing to 4.0 min.", "Our DFT code, r²SCAN single point, 4 runs (24 atoms, spin-polarised, light settings): from 15 s (128 k-points) to 58 s (100 k-points) on 16 vCPUs, summing to 2.1 min.", "Our DFT code, r²SCAN relaxation (12 atoms, 196 k-points, 5 steps): 5 s on 16 vCPUs (AMD EPYC).", "Our DFT code, r²SCAN single point with band energies (12 atoms, 256 k-points, bands at 126 k-points): 11 s on 16 vCPUs (AMD EPYC).", "Our DFT code, r²SCAN single point with density of states (12 atoms, 150 k-points, 1,200-point k-mesh for the density of states): 11 s on 16 vCPUs (Intel Xeon).", "Our DFT code, r²SCAN+SOC single point with density of states (12 atoms, 150 k-points, 1,200-point k-mesh for the density of states): 27 s on 16 vCPUs (AMD EPYC).", "Together these used 66 vCPU-minutes."]}}